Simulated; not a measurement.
{"formula": "PbIn2Te2Se2", "space_group": "Cccm", "property": "electric field gradients and quadrupole couplings", "method": {"name": "r²SCAN+rVV10", "program": "dft", "known_error": "In our tests on 74 crystals, 83 quadrupole couplings of various elements lay typically 10% from the measured ones, and within 25% four times in five, though small ones can be far off."}, "notes": ["The gradients are for atoms at rest. Vzz is the tensor's principal value of largest size. A coupling is the size of eQVzz/h, for the isotope's tabulated quadrupole moment Q (Stone, IAEA, INDC(NDS)-0833, 2021).", "Spin–orbit coupling is left out, which can move the gradients at and beside Pb, In and Te. In our tests it moved some heavy elements' by next to nothing, and Bi's in Bi₂Se₃ by over half.", "We haven't compared a gradient at Pb with measurement, so the known error doesn't cover it.", "The remaining notes are on the crystal's structure and ground state.", "Without spin–orbit coupling, the gap in r²SCAN+rVV10 of a compound of Pb, Bi or Po can be far wider than the real one, as it is in PbTe and Bi₂Te₃.", "With spin–orbit coupling a gap in r²SCAN+rVV10 is usually too narrow, so it needn't be nearer the real one than the gap without."], "caution": "Some of these results are doubtful; see the notes after them.", "structure": {"cell": {"a": 7.011, "b": 10.977, "c": 11.46}, "sites": [["Pb", "4a", 0, 0, 0.25], ["In", "8l", 0.0075, 0.2751, 0], ["Te", "8k", 0.25, 0.25, 0.3136], ["Se", "8l", 0.214, 0.0706, 0]], "relaxed_in": "r²SCAN+rVV10", "starting_structure": "a calculated one, made by putting other elements into a structure from the Materials Project or the Crystallography Open Database and relaxing it with the learned potential PET-OMat"}, "values": {"sites": {"Pb": {"Vzz_1e21_V_per_m2": -11.8, "asymmetry": 0.34}, "In": {"Vzz_1e21_V_per_m2": -6.52, "asymmetry": 0.39, "Vzz_axis": "at 15° to its shortest bond (to Se)", "isotope": "115In", "quadrupole_coupling_size_MHz": 122, "highest_NQR_line_MHz": 20.0}, "Te": {"Vzz_1e21_V_per_m2": -20.6, "asymmetry": 0.75}, "Se": {"Vzz_1e21_V_per_m2": -16.0, "asymmetry": 0.84}}}, "ground_state": {"method": "r²SCAN+rVV10", "program": "dft", "energy_above_hull_meV_per_atom": 28, "magnetic_order": "none"}, "notes_on_the_results": {"notes": ["By Löwdin's projections, In's p orbital along the axis of Vzz holds 0.56 electrons, and the two across it 0.54 each on average. These counts move charge from anions to cations, so they compare only between sites with like neighbours, and to about 0.03 electron. In our tests an imbalance of under 0.2 electron followed the gradient poorly.", "Where the asymmetry is near 1, Vzz's sign and axis say little."]}, "run_times": {"this_property": ["r²SCAN+rVV10 single point with electric field gradients (14 atoms, 108 k-points): 10 s on 16 vCPUs (AMD EPYC).", "r²SCAN+rVV10 single point (14 atoms, 108 k-points): 29 s on 16 vCPUs (Intel Xeon).", "Together these used 10 vCPU-minutes."]}}